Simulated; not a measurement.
{"material": "amorphous SiO₂/largely crystalline HfO₂ with an oxide layer of 50% Dy and 50% Sn", "family": "dipole layers between amorphous silica and largely crystalline hafnia", "design": {"dopant": "Sn", "codopant": "Dy", "share": 50}, "added_cations_1e14_per_cm2": {"Dy": 3.63, "Sn": 3.63}, "method": "Learned potentials made this structure. NEP89 quenched the two films, and PET-MAD relaxed them, and then, with every mass set to 25 u, melted the middle of the stack at 5000 K, held it at 3200 K for 4.5 ps, cooled it to 1400 K in 9 ps and then to 100 K, and relaxed it. r²SCAN in our DFT code at 500 eV (PAW, Γ point, dipole correction) then relaxed it for up to 12 steps, towards 0.12 eV/Å. Atoms tagged 0 stayed where the potentials put them, and those tagged 2 moved as one body. The undoped stacks' and crystalline oxides' values were calculated beforehand in our DFT code, with the same PAW files. A threshold shift is the vacuum step of a blank, which is the same stack with a layer of HfO₂, less this stack's. The learned potential is poor for open 4f shells, so it melted Y in place of Dy, and only the DFT relaxation tells the two apart. There Dy is trivalent, with its 4f electrons held in the core, so their levels are left out of the gap.", "check_against_measurements": "This method missed its check: for six elements, differences between mean shifts were 0.32 V off, where 0.25 was allowed and predicting no change gives 0.44. That supports a large change's direction, and not its size. The other quantities are unchecked. Measured with Dy alone, in other stacks: about −0.25 V from a 1 nm cap, of which an unknown share reached the interface (Van Elshocht et al., Journal of Vacuum Science and Technology B 27, 209, 2009). No measured shift was compared for Sn.", "limits": "There is no silicon channel, gate metal or fixed charge, and the layer was put at the interface by hand. The potentials have no explicit long-range electrostatics. PET-MAD's energies favour large dipoles more than r²SCAN's do, so it probably exaggerates differences between layers. The slab's free faces can set its gap. The melt's height is fixed by an assumed volume for each oxide, which the added thickness mostly repeats.", "note": "This is one small glass. Its step scatters from glass to glass by 0.6 to 1.2 V, depending on the layer, so only the mean of many is a prediction. A state's shares are as our DFT code divides it among the atoms, and another division would give other shares.", "caution": "Some of these results are doubtful; see the notes after them.", "zero_of_the_shifts": "The blank only adds HfO₂ to HfO₂, which should shift nothing, yet its vacuum step lies 0.26 ± 0.05 V from that of the stack with no layer, for an unknown cause. So the zero of these shifts is unsure by about that much, and those from the blank were mostly more negative than the measured ones. This layer's mean shift is negative from the blank and positive from the stack with no layer, so the calculation doesn't show which way it moves a threshold.", "threshold_shift_of_all_cells_V": {"mean": -0.231, "standard_error": 0.069, "cells": 121, "mean_from_the_stack_with_no_layer": 0.03}, "r2SCAN": {"vacuum_step_hafnia_less_silica_eV": -1.589, "slab_gap_eV": 3.694, "highest_filled_state_shares": {"O": 0.96, "Si": 0.0, "Hf": 0.04, "Sn": 0.0, "Dy": 0.0}, "lowest_empty_state_shares": {"O": 0.59, "Si": 0.01, "Hf": 0.08, "Sn": 0.28, "Dy": 0.03}, "threshold_shift_V": -0.41, "largest_force_left_eV_per_angstrom": 0.077, "dopants": {"Dy": {"effective_coordination_number": 5.45, "oxygen_bond_angstrom": 2.268, "share_of_its_oxygens_on_Si": 0.24, "share_of_its_oxygens_on_Hf": 0.67}, "Sn": {"effective_coordination_number": 5.53, "oxygen_bond_angstrom": 2.051, "share_of_its_oxygens_on_Si": 0.22, "share_of_its_oxygens_on_Hf": 0.61}}, "Si_O_Si_bridges": 44, "oxygens_on_one_Si": 8, "O_O_bonds": 0}, "HSE06_on_that_structure": {"vacuum_step_hafnia_less_silica_eV": -1.705, "slab_gap_eV": 4.756}, "structure_from_the_learned_potentials": {"cell_angstrom": [10.5, 10.5, 29.0], "elements": "O O O O Si O O Si O O O Si O O Si O O Si O O O O O O O O O O Si O Si O Si O O Si O Si O O O O Si O Si O O Si O O Si Si Si O O Si O O O O O Si Si O Si Si O Si Si Si O O O O O O O O O O O Hf Hf O Hf Hf O O O O O O O O O O O O O Hf O Hf O Hf O O O Hf O O O O Hf O O O O O Hf O Hf O Hf Hf Hf Hf Hf Hf Hf Hf O O O Hf Hf O O Hf O O O Hf O Hf O O O O Sn Sn O Dy Dy Sn O O O O O O Sn O Dy Dy O O", "tags": "1011110101001111001100110100100110001000100101010101011100000001010010011121111122212121112221212222221212111222111122121121111121221222222211121111111111111111111111", "positions_angstrom": [[1.251, 1.906, 9.923], [8.316, 8.392, 5.386], [3.703, 5.062, 12.314], [1.638, 0.314, 11.974], [1.204, 1.866, 11.589], [8.878, 4.547, 12.405], [6.318, 6.711, 5.207], [2.947, 5.973, 13.408], [1.421, 1.264, 5.461], [5.864, 1.46, 10.058], [6.534, 1.057, 5.886], [5.37, 5.598, 5.899], [5.423, 9.198, 10.168], [4.076, 5.028, 9.552], [8.79, 7.576, 10.889], [10.183, 2.217, 11.967], [9.181, 1.003, 5.528], [1.27, 0.757, 8.758], [7.678, 7.432, 12.041], [7.75, 2.355, 11.489], [0.269, 9.429, 5.662], [5.67, 9.144, 5.694], [9.772, 7.021, 14.067], [3.593, 7.517, 9.057], [2.613, 5.385, 7.502], [5.739, 3.95, 11.187], [7.86, 4.992, 8.063], [8.038, 2.604, 7.244], [4.675, 5.142, 11.044], [3.978, 0.631, 5.662], [2.709, 4.539, 6.118], [9.121, 6.282, 9.931], [4.34, 8.015, 10.41], [3.137, 3.019, 6.415], [5.168, 0.045, 7.96], [8.206, 8.943, 8.286], [1.336, 9.827, 9.556], [0.126, 0.5, 6.045], [1.202, 4.577, 5.526], [2.591, 0.856, 7.831], [2.14, 2.873, 12.429], [9.595, 8.329, 7.708], [6.825, 8.054, 5.969], [5.119, 6.77, 11.15], [2.78, 1.459, 6.33], [3.569, 0.409, 10.217], [8.992, 4.563, 5.724], [0.415, 7.58, 13.033], [10.44, 6.802, 5.734], [5.547, 1.707, 12.706], [10.389, 5.257, 6.206], [2.37, 9.977, 10.81], [3.793, 6.082, 8.343], [10.206, 8.032, 11.656], [9.401, 3.708, 9.922], [6.166, 2.374, 11.375], [3.939, 5.173, 5.23], [8.042, 10.459, 7.721], [7.034, 8.044, 7.598], [0.086, 0.824, 7.657], [4.993, 6.322, 7.3], [9.786, 8.22, 6.092], [7.77, 4.099, 6.714], [8.312, 8.798, 9.882], [9.235, 4.966, 8.933], [5.025, 0.186, 9.56], [6.305, 4.276, 6.056], [5.329, 0.082, 6.336], [9.068, 3.261, 11.461], [7.97, 1.132, 6.609], [10.423, 5.112, 7.841], [3.102, 8.611, 11.317], [7.205, 8.81, 15.034], [1.285, 0.353, 18.688], [5.744, 6.911, 23.738], [0.846, 1.455, 14.626], [4.577, 3.372, 20.089], [4.24, 1.482, 18.076], [10.206, 5.186, 18.132], [5.602, 7.172, 16.639], [8.506, 1.659, 21.976], [1.786, 8.656, 23.365], [4.372, 10.407, 22.265], [4.33, 10.494, 20.151], [9.62, 3.409, 22.265], [5.845, 4.929, 19.658], [5.784, 5.154, 21.782], [6.812, 0.415, 18.385], [9.787, 3.516, 20.227], [9.994, 7.015, 20.066], [8.185, 6.905, 23.791], [2.934, 10.407, 23.789], [3.257, 5.158, 21.977], [2.582, 7.266, 16.376], [0.493, 6.909, 23.737], [2.35, 5.495, 18.402], [5.744, 3.407, 23.74], [0.536, 8.655, 21.78], [2.934, 3.407, 23.793], [1.785, 5.157, 23.365], [8.185, 10.406, 23.789], [7.038, 8.656, 23.366], [1.603, 3.17, 16.577], [1.786, 1.655, 23.365], [4.488, 9.027, 17.548], [0.534, 5.158, 21.778], [9.824, 10.372, 20.159], [0.528, 8.812, 19.528], [4.669, 6.569, 19.872], [3.257, 1.658, 21.976], [8.508, 8.656, 21.976], [8.505, 5.158, 21.975], [0.602, 1.107, 16.497], [9.376, 0.206, 16.208], [4.933, 4.97, 17.726], [6.862, 2.997, 18.861], [8.185, 3.408, 23.792], [5.784, 1.649, 21.783], [3.887, 6.991, 18.004], [0.534, 1.648, 21.781], [5.625, 1.515, 19.603], [7.331, 5.754, 18.605], [7.037, 1.655, 23.367], [5.096, 1.182, 14.541], [2.8, 8.798, 15.125], [0.811, 4.848, 19.71], [3.221, 10.249, 18.467], [7.756, 1.967, 17.288], [4.371, 3.408, 22.269], [0.103, 1.74, 19.678], [2.934, 6.906, 23.79], [5.785, 8.655, 21.782], [2.193, 10.216, 16.44], [9.622, 10.408, 22.264], [7.037, 5.157, 23.367], [3.257, 8.657, 21.975], [0.494, 3.409, 23.734], [4.372, 6.909, 22.266], [5.744, 10.408, 23.738], [0.493, 10.407, 23.737], [1.085, 8.696, 14.056], [6.392, 9.332, 16.833], [3.838, 7.253, 13.868], [9.622, 6.908, 22.263], [4.471, 9.806, 14.582], [0.005, 4.331, 14.857], [7.916, 8.464, 17.682], [3.745, 2.422, 15.087], [8.967, 6.8, 18.263], [8.85, 5.19, 14.261], [8.68, 6.281, 16.245], [6.176, 7.584, 13.535], [1.04, 5.527, 16.417], [1.904, 3.093, 14.425], [2.449, 8.412, 19.13], [6.884, 5.69, 14.419], [1.694, 3.065, 19.451], [9.708, 2.062, 17.896], [6.5, 0.89, 15.934], [10.493, 8.071, 17.68], [6.688, 5.482, 16.521], [7.431, 3.643, 16.217], [9.289, 8.623, 15.702], [3.306, 3.414, 17.902], [1.539, 6.456, 12.749], [2.599, 5.009, 14.681]]}, "structure_after_r2SCAN": {"cell_angstrom": [10.5, 10.5, 29.0], "elements": "O O O O Si O O Si O O O Si O O Si O O Si O O O O O O O O O O Si O Si O Si O O Si O Si O O O O Si O Si O O Si O O Si Si Si O O Si O O O O O Si Si O Si Si O Si Si Si O O O O O O O O O O O Hf Hf O Hf Hf O O O O O O O O O O O O O Hf O Hf O Hf O O O Hf O O O O Hf O O O O O Hf O Hf O Hf Hf Hf Hf Hf Hf Hf Hf O O O Hf Hf O O Hf O O O Hf O Hf O O O O Sn Sn O Dy Dy Sn O O O O O O Sn O Dy Dy O O", "tags": "1011110101001111001100110100100110001000100101010101011100000001010010011121111122212121112221212222221212111222111122121121111121221222222211121111111111111111111111", "positions_angstrom": [[1.252, 1.901, 9.903], [8.316, 8.392, 5.386], [3.835, 4.898, 12.275], [1.613, 0.263, 11.932], [1.208, 1.816, 11.551], [8.833, 4.514, 12.24], [6.318, 6.711, 5.207], [2.988, 5.78, 13.322], [1.421, 1.264, 5.461], [5.861, 1.436, 10.03], [6.534, 1.057, 5.886], [5.37, 5.598, 5.899], [5.429, 9.172, 10.161], [4.096, 5.008, 9.524], [8.833, 7.554, 10.856], [10.204, 2.21, 11.934], [9.181, 1.003, 5.528], [1.27, 0.757, 8.758], [7.74, 7.38, 12.011], [7.782, 2.239, 11.448], [0.269, 9.429, 5.662], [5.67, 9.144, 5.694], [9.889, 6.801, 13.96], [3.586, 7.51, 9.054], [2.613, 5.385, 7.502], [5.877, 3.948, 11.057], [7.86, 4.992, 8.063], [8.038, 2.604, 7.244], [4.755, 5.09, 10.984], [3.978, 0.631, 5.662], [2.709, 4.539, 6.118], [9.146, 6.265, 9.912], [4.342, 7.995, 10.4], [3.137, 3.019, 6.415], [5.168, 0.045, 7.96], [8.206, 8.943, 8.286], [1.343, 9.809, 9.524], [0.126, 0.5, 6.045], [1.202, 4.577, 5.526], [2.591, 0.856, 7.831], [2.187, 2.804, 12.356], [9.595, 8.329, 7.708], [6.825, 8.054, 5.969], [5.128, 6.738, 11.122], [2.78, 1.459, 6.33], [3.571, 0.372, 10.222], [8.992, 4.563, 5.724], [0.511, 7.4, 12.919], [10.44, 6.802, 5.734], [5.52, 1.781, 12.656], [10.389, 5.257, 6.206], [2.367, 9.932, 10.786], [3.793, 6.082, 8.343], [10.277, 7.941, 11.593], [9.394, 3.651, 9.843], [6.202, 2.36, 11.318], [3.939, 5.173, 5.23], [8.042, 10.459, 7.721], [7.034, 8.044, 7.598], [0.086, 0.824, 7.657], [4.993, 6.322, 7.3], [9.786, 8.22, 6.092], [7.77, 4.099, 6.714], [8.338, 8.791, 9.882], [9.235, 4.966, 8.933], [5.022, 0.16, 9.553], [6.305, 4.276, 6.056], [5.329, 0.082, 6.336], [9.068, 3.189, 11.367], [7.97, 1.132, 6.609], [10.423, 5.112, 7.841], [3.102, 8.573, 11.307], [7.19, 8.591, 14.912], [1.233, -0.041, 18.46], [5.716, 6.531, 23.448], [0.77, 1.289, 14.373], [4.534, 3.023, 19.812], [4.2, 1.169, 17.821], [10.145, 4.854, 17.896], [5.616, 6.926, 16.534], [8.478, 1.279, 21.686], [1.758, 8.276, 23.075], [4.345, 10.028, 21.976], [4.322, 10.127, 19.852], [9.592, 3.03, 21.975], [5.774, 4.586, 19.38], [5.757, 4.774, 21.492], [6.81, 0.109, 18.144], [9.762, 3.142, 19.951], [9.951, 6.682, 19.81], [8.158, 6.526, 23.501], [2.906, 10.027, 23.499], [3.23, 4.778, 21.687], [2.54, 7.029, 16.181], [0.465, 6.529, 23.447], [2.311, 5.178, 18.128], [5.716, 3.027, 23.45], [0.508, 8.276, 21.49], [2.906, 3.027, 23.503], [1.758, 4.777, 23.075], [8.157, 10.027, 23.499], [7.01, 8.276, 23.076], [1.429, 2.935, 16.382], [1.759, 1.275, 23.075], [4.353, 8.804, 17.072], [0.507, 4.778, 21.489], [9.774, 9.99, 19.878], [0.517, 8.464, 19.263], [4.612, 6.23, 19.626], [3.229, 1.278, 21.686], [8.48, 8.276, 21.686], [8.478, 4.778, 21.685], [0.537, 0.877, 16.216], [9.327, -0.045, 15.924], [4.881, 4.676, 17.428], [6.789, 2.688, 18.566], [8.157, 3.029, 23.502], [5.756, 1.269, 21.493], [3.82, 6.699, 17.765], [0.506, 1.268, 21.491], [5.573, 1.187, 19.334], [7.283, 5.42, 18.358], [7.009, 1.275, 23.077], [5.018, 1.058, 14.402], [2.89, 8.612, 14.991], [0.792, 4.446, 19.417], [3.169, 9.959, 18.185], [7.71, 1.703, 17.015], [4.344, 3.028, 21.979], [0.062, 1.369, 19.404], [2.906, 6.527, 23.5], [5.757, 8.275, 21.492], [2.151, 10.062, 16.192], [9.595, 10.028, 21.974], [7.009, 4.777, 23.077], [3.229, 8.277, 21.686], [0.466, 3.029, 23.445], [4.344, 6.529, 21.976], [5.716, 10.028, 23.448], [0.465, 10.028, 23.447], [1.191, 8.506, 13.917], [6.387, 9.055, 16.684], [3.869, 7.06, 13.791], [9.595, 6.528, 21.974], [4.445, 9.682, 14.238], [0.0, 4.162, 14.621], [7.947, 8.175, 17.5], [3.669, 2.268, 15.119], [8.915, 6.467, 18.053], [8.822, 5.034, 14.109], [8.629, 5.998, 16.024], [6.144, 7.45, 13.397], [0.952, 5.413, 16.222], [1.807, 2.958, 14.31], [2.454, 8.087, 18.86], [6.825, 5.514, 14.223], [1.661, 2.676, 19.111], [9.643, 1.74, 17.654], [6.426, 0.644, 15.726], [10.505, 7.662, 17.41], [6.627, 5.205, 16.287], [7.395, 3.385, 15.93], [9.273, 8.368, 15.533], [3.273, 3.088, 17.487], [1.619, 6.269, 12.58], [2.596, 4.835, 14.588]]}, "notes_on_the_results": {"known_limit": "Where our DFT code holds a lanthanide's 4f shell in the core, it uses pslibrary's PAW files with an added f projector. That projector was set by agreement with VASP, so a repeat in VASP isn't wholly independent. "}, "run_times": ["melt and quench of 2 cells with the learned potential PET-MAD, 64 runs (166 atoms): 2,540 to 7,335 s each on 4 vCPUs (AMD EPYC, Intel Xeon).", "r²SCAN relaxation in our DFT code, 127 runs (166 atoms): 110 to 2,167 s each on 16 vCPUs (AMD EPYC, Intel Xeon).", "HSE06 single point in our DFT code, 3 runs (166 atoms): 571 to 743 s each on 16 vCPUs (AMD EPYC)."]}